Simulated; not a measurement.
{"material": "amorphous Sn₅₈In₃₁Ge₁₁ oxide", "family": "amorphous oxide semiconductors", "design": {"base": "Sn", "second": "In", "second_percent": 31, "third": "Ge", "third_percent": 11, "fourth": null, "fourth_percent": 0}, "nominal_atomic_percent": {"Ge": 3.87, "In": 10.9, "O": 64.85, "Sn": 20.39}, "method": "The learned potential PET-MAD-S 1.6 cooled 6 melts of about 100 atoms (starting temperature 3500 to 4100 K) at 77 to 91 K/ps, with its pressure corrected to DFT's, to 45% of their starting temperature, and then to 300 K in a few ps. r²SCAN+rVV10 then relaxed each glass's atoms and volume at 0 K. Springs kept the hot anions from pairing. So fast a quench leaves more disorder than a real glass has, and the composition may really crystallise or unmix. VASP then calculated the cells in r²SCAN+rVV10 at one k-point, without spin. A cell counts as relaxed if no force is over 0.15 eV/Å. A learned potential proposes how the ions follow a strain or a field, and directions in which it slides are pinned. That can leave one cell's modulus a fifth too high. The moduli are Voigt's averages, an upper bound. Neighbours are counted within 1.32 times the cation's usual distance to its three nearest anions, and their means are over the cations. The mean bond length averages each kind of bond's median. The formation energy is from the elements' crystals and molecules, whose runs had their own cutoff and k-meshes, with no correction. The electrons' responses are plain r²SCAN's. ε∞ is from our DFT code, by perturbation theory on a 3×3×3 mesh, with the cells as VASP had relaxed them. The ions' part of κ is VASP's, with Born charges from a finite field at one k-point. The spectrum is VASP's, of independent electrons on a 3×3×3 mesh, with the empty bands raised by HSE06's shift. Tauc's line is fitted where α is 30,000 to 200,000 per cm, and no gap is given where it ends well below the cells' lowest transitions. The index is at 633 nm, from our DFT code's ε∞, with that spectrum's dispersion.", "check_against_measurements": {"summary": "Against measurements on dense films and bulk glasses of oxides and oxynitrides, this method's mean error, and its root-mean-square error in a change, were: density 1% low and 5% (45 cases); Young's modulus 18% low and 21% (29 cases); index 1% high and 3% (34 cases); dielectric constant κ 3% low and 37% (76 cases); Tauc gap 13% low and 23% (31 cases, and 1 with no value). Over amorphous materials of all sorts, they were 1% high and 2% for 50 bond lengths, and 1% high and 13% for 53 coordination numbers. No formation energy or thermal conductivity was compared. Those cases had ε∞ from VASP's finite field at one k-point, so the index and κ with our DFT code's ε∞ haven't been compared with measurements.", "properties": {"density": {"bar": "met", "least_change_taken_as_resolved": "12%"}, "Young's modulus": {"bar": "missed, with an error in a change of 21% (23% among films), against a bar of 11% and 64% for predicting no change", "least_change_taken_as_resolved": "26%"}, "refractive index": {"bar": "missed, with an error in a change of 4.1% among films, against a bar of 3.5% and 19% for predicting no change", "least_change_taken_as_resolved": "7%"}, "dielectric constant κ": {"bar": "missed, with an error in a change of 37% (45% among films), against a bar of 15% and 90% for predicting no change", "least_change_taken_as_resolved": "57%"}, "mean bond length": {"bar": "missed, with an error in a change of 2.7% among films, against a bar of 2% and 22% for predicting no change", "least_change_taken_as_resolved": "4%"}, "mean coordination number": {"bar": "missed, with an error in a change of 13% (15% among films), against a bar of 10% and 69% for predicting no change", "least_change_taken_as_resolved": "17%"}}}, "density_g_per_cm3": {"mean": 6.44, "standard_error": 0.033, "cells": 6}, "youngs_modulus_gpa": {"mean": 114.182, "standard_error": 6.975, "cells": 6}, "refractive_index": {"mean": 2.111, "standard_error": 0.01, "cells": 4}, "static_dielectric_constant": {"mean": 14.255, "standard_error": 0.167, "cells": 4}, "tauc_gap_ev": {"mean": 2.299, "standard_error": 0.048, "cells": 4}, "mean_coordination": {"mean": 5.678, "standard_error": 0.028, "cells": 6}, "mean_bond_length_angstrom": {"mean": 2.075, "standard_error": 0.003, "cells": 6}, "formation_energy_ev_per_atom": {"mean": -1.753, "standard_error": 0.004, "cells": 6}, "reuss_lower_bound_on_youngs_modulus_gpa": 105.887, "neighbours": {"Ge": {"O": {"number": 4.652, "median_distance_angstrom": 1.813}}, "In": {"O": {"number": 5.773, "median_distance_angstrom": 2.167}}, "O": {"Ge": {"number": 0.275, "median_distance_angstrom": 1.813}, "In": {"number": 0.979, "median_distance_angstrom": 2.167}, "Sn": {"number": 1.825, "median_distance_angstrom": 2.065}}, "Sn": {"O": {"number": 5.82, "median_distance_angstrom": 2.065}}}, "spectrum": {"note": "Near and below the gap it includes the defect states that so fast a quench leaves.", "photon_energy_ev": [1.3, 1.8, 2.3, 2.8, 3.3, 3.8, 4.3, 4.8, 5.3], "epsilon_2": [0.0, 0.0, 0.04, 0.192, 0.452, 0.764, 1.075, 1.292, 1.52]}, "notes_on_the_results": {"remarks": ["HSE06's highest filled and lowest empty levels at Γ, which may be a defect's, lie 2.05, 2.37, 2.19, 2.22 eV apart in the cells. It puts the six levels on each side of the gap 1.12 eV further apart, on average, than r²SCAN does.", "Tauc's line is fitted to the cells' mean r²SCAN spectrum of independent electrons, raised by that much, where α is 30,000 to 200,000 cm⁻¹. α first reaches 10,000 cm⁻¹ at 2.75 eV and 100,000 cm⁻¹ at 4.30 eV.", "The cells' own indices are 2.098, 2.093, 2.121, 2.134, and those cells' mean density is 6.436 g/cm³."]}, "run_times": ["r²SCAN response to a field in our DFT code, 4 runs (97 to 102 atoms): 27 to 30 s each on one H100."]}